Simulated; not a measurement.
{"formula": "HfWCr", "space_group": "Imma", "property": "electric field gradients and quadrupole couplings", "method": {"name": "r²SCAN", "program": "dft", "known_error": "In our tests on 74 crystals, none a known magnet or with a U, 83 quadrupole couplings lay typically 10% from the measured ones, but small ones can be far off, and in four salts with nearly degenerate d orbitals Fe's Mössbauer splittings were mostly 1.6 to 3 times too large."}, "notes": ["The gradients are for atoms at rest. Vzz is the tensor's principal value of largest size. A coupling is the size of eQVzz/h, for the isotope's tabulated quadrupole moment Q (Stone, IAEA, INDC(NDS)-0833, 2021).", "Spin–orbit coupling is left out, which can move the gradients at and beside Hf and W. In our tests it moved some heavy elements' by next to nothing, and Bi's in Bi₂Se₃ by over half.", "We haven't compared a gradient at W with measurement, so the known error doesn't cover it.", "The gradients are those of the magnetic state, whose order, uneven filling of the orbitals or slight distortion can give a site a gradient or an asymmetry that the structure's symmetry forbids. Where it makes a site's atoms differ, the largest is given. An NQR line leaves out the hyperfine field of that order, which would split it.", "The remaining notes are on the crystal's structure and ground state.", "r²SCAN puts the magnetic metals Cr, Fe and Co too low in energy beside many of their compounds, so one that has been made can seem unstable, most of all where that element is among its competing phases.", "r²SCAN can give a metal moments that are too large, or that the real one lacks, and can choose the wrong order."], "caution": "Some of these results are doubtful; see the notes after them.", "values": {"sites": {"Hf": {"Vzz_1e21_V_per_m2": 5.08, "asymmetry": 0.76, "isotope": "177Hf", "quadrupole_coupling_size_MHz": 414, "highest_NQR_line_MHz": 83.3}, "W": {"Vzz_1e21_V_per_m2": -5.39, "asymmetry": 0.28}, "Cr": {"Vzz_1e21_V_per_m2": -3.07, "asymmetry": 0.23, "Vzz_axis": "at 47° to its shortest bond (to Cr)", "isotope": "53Cr", "quadrupole_coupling_size_MHz": 11.1, "highest_NQR_line_MHz": 5.62}}}, "structure": {"cell": {"a": 5.148, "b": 5.28, "c": 7.318}, "sites": [["Hf", "4e", 0, 0.25, 0.6237], ["W", "4a", 0, 0, 0], ["Cr", "4c", 0.25, 0.25, 0.25]], "relaxed_in": "r²SCAN", "starting_structure": "a calculated one from the Alexandria database"}, "ground_state": {"method": "r²SCAN", "program": "dft", "energy_above_hull_meV_per_atom": 63, "magnetic_order": "antiferromagnetic"}, "notes_on_the_results": {"notes": ["By Löwdin's projections, Cr's d orbitals hold 5.18 electrons, and dxy + dx²−y² − (dxz + dyz)/2 − dz² is −0.11, with z along the axis of Vzz. These counts move charge from anions to cations, so they compare only between sites with like neighbours, and to about 0.03 electron. A positive imbalance makes Vzz more positive, but uneven p orbitals, which aren't counted, often outweigh it.", "At Hf and W, a coarser mesh of k-points may change the gradient by up to a quarter, or by 0.04 × 10²¹ V/m² where it is small."]}, "run_times": {"this_property": ["r²SCAN single point with electric field gradients, 2 runs (6 atoms, spin-polarised): 96 s (2,000 k-points) and 3.7 min (16×16×16 k-mesh) on 16 vCPUs (AMD EPYC).", "r²SCAN single point (6 atoms, 10×10×10 k-mesh, spin-polarised): 83 s on 16 vCPUs (AMD EPYC).", "Together these used 1.8 vCPU-hours."]}}